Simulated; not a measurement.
{"material": "amorphous SiO₂/largely crystalline HfO₂ with an oxide layer of 75% B and 25% Ba", "family": "dipole layers between amorphous silica and largely crystalline hafnia", "design": {"dopant": "B", "codopant": "Ba", "share": 25}, "added_cations_1e14_per_cm2": {"B": 5.44, "Ba": 1.81}, "method": "Learned potentials made this structure. NEP89 quenched the two films, and PET-MAD relaxed them, and then, with every mass set to 25 u, melted the middle of the stack at 5000 K, held it at 3200 K for 4.5 ps, cooled it to 1400 K in 9 ps and then to 100 K, and relaxed it. r²SCAN at 500 eV (PAW, Γ point, dipole correction) then relaxed it for up to 12 steps, towards 0.12 eV/Å. Atoms tagged 0 stayed where the potentials put them, and those tagged 2 moved as one body. The undoped stacks' and crystalline oxides' values were calculated beforehand in the DFT code, with the same PAW files. A threshold shift is the vacuum step of a blank, which is the same stack with a layer of HfO₂, less this stack's.", "check_against_measurements": "This method missed its check: for six elements, differences between mean shifts were 0.32 V off, where 0.25 was allowed and predicting no change gives 0.44. That supports a large change's direction, and not its size. The other quantities are unchecked. No measured shift was compared for B. No measured shift was compared for Ba.", "limits": "There is no silicon channel, gate metal or fixed charge, and the layer was put at the interface by hand. The potentials have no explicit long-range electrostatics. PET-MAD's energies favour large dipoles more than r²SCAN's do, so it probably exaggerates differences between layers. The slab's free faces can set its gap. The melt's height is fixed by an assumed volume for each oxide, which the added thickness mostly repeats.", "note": "This is one small glass. Its step scatters from glass to glass by 0.6 to 1.2 V, depending on the layer, so only the mean of many is a prediction. A state's shares are as the DFT code divides it among the atoms, and another division would give other shares.", "zero_of_the_shifts": "The blank only adds HfO₂ to HfO₂, which should shift nothing, yet its vacuum step lies 0.26 ± 0.05 V from that of the stack with no layer, for an unknown cause. So the zero of these shifts is unsure by about that much, and those from the blank were mostly more negative than the measured ones.", "threshold_shift_of_all_cells_V": {"mean": -0.662, "standard_error": 0.083, "cells": 128, "mean_from_the_stack_with_no_layer": -0.397}, "r2SCAN": {"vacuum_step_hafnia_less_silica_eV": -0.957, "slab_gap_eV": 4.511, "highest_filled_state_shares": {"O": 0.95, "Si": 0.0, "Hf": 0.04, "B": 0.0, "Ba": 0.0}, "lowest_empty_state_shares": {"O": 0.4, "Si": 0.0, "Hf": 0.6, "B": 0.0, "Ba": 0.0}, "threshold_shift_V": -0.333, "largest_force_left_eV_per_angstrom": 0.069, "dopants": {"B": {"effective_coordination_number": 3.14, "oxygen_bond_angstrom": 1.394, "share_of_its_oxygens_on_Si": 0.06, "share_of_its_oxygens_on_Hf": 0.82}, "Ba": {"effective_coordination_number": 4.96, "oxygen_bond_angstrom": 2.71, "share_of_its_oxygens_on_Si": 0.27, "share_of_its_oxygens_on_Hf": 0.73}}, "Si_O_Si_bridges": 47, "oxygens_on_one_Si": 2, "O_O_bonds": 0}, "structure_from_the_learned_potentials": {"cell_angstrom": [10.5, 10.5, 29.0], "elements": "O Si O Si O O O Si Si Si Si O O O O O O O Si O O O O O O O O Si Si O O O Si Si Si Si O O O O O Si O Si Si O O Si O O O Si Si Si O O Si O O O O O O O O O O Si Si O O Si O O O Hf Hf O O O O Hf Hf O O Hf O O O Hf Hf O Hf O O O O O O Hf Hf Hf O Hf Hf O O O O O O O O O Hf Hf Hf O O O O Hf Hf O O O Hf O O Hf O Hf Hf O Hf O O O O Hf O O O O B B B O O Ba O B B O O O O O O Ba O B O", "tags": "0001110010001000011100110010001011000011000011100001111111001111101111101221112211222212211111211122221112111111111222212222221111212121221222221111111111111111111", "positions_angstrom": [[5.39, 8.342, 5.85], [2.246, 3.444, 5.934], [2.34, 6.485, 7.918], [2.308, 8.972, 11.583], [9.155, 5.294, 10.68], [6.153, 9.328, 12.614], [1.194, 2.421, 5.216], [0.856, 8.887, 6.432], [7.849, 4.62, 10.053], [4.861, 2.137, 6.548], [2.404, 6.354, 6.289], [0.125, 1.775, 7.541], [9.744, 9.292, 10.282], [1.341, 10.381, 5.995], [5.27, 7.155, 8.165], [6.27, 3.005, 6.56], [5.158, 4.375, 8.408], [3.197, 3.853, 10.02], [1.61, 1.338, 11.18], [5.412, 6.753, 12.629], [3.773, 2.955, 5.641], [7.704, 4.504, 8.444], [8.732, 9.908, 12.685], [3.474, 4.71, 12.668], [3.962, 6.274, 5.92], [1.108, 8.76, 8.03], [2.304, 8.064, 10.246], [6.443, 4.4, 7.413], [5.823, 9.786, 6.463], [7.312, 9.922, 5.875], [7.445, 10.421, 10.459], [1.628, 7.661, 5.694], [6.469, 5.569, 12.338], [6.456, 2.734, 11.612], [0.986, 2.712, 8.521], [5.941, 8.342, 9.021], [6.418, 5.698, 6.421], [5.719, 9.681, 8.092], [2.57, 0.037, 11.281], [0.814, 8.932, 12.349], [4.353, 1.982, 8.099], [0.433, 1.247, 6.038], [5.031, 0.62, 5.99], [8.786, 10.09, 6.427], [10.087, 9.869, 11.754], [5.197, 8.367, 10.445], [3.544, 8.5, 12.506], [1.553, 7.498, 8.931], [9.752, 8.802, 6.164], [9.444, 0.815, 5.575], [1.853, 4.984, 5.598], [2.589, 4.09, 11.55], [0.155, 5.2, 10.138], [5.084, 8.229, 12.054], [0.131, 0.885, 11.696], [2.1, 2.585, 12.048], [7.246, 10.391, 12.079], [5.279, 2.521, 10.525], [0.121, 3.906, 9.168], [8.699, 10.322, 8.043], [7.56, 8.187, 9.173], [6.688, 5.559, 10.731], [6.152, 3.972, 12.685], [0.302, 6.619, 9.398], [1.57, 1.709, 9.623], [2.088, 3.343, 7.533], [1.254, 5.008, 11.282], [8.391, 9.566, 9.426], [4.455, 3.168, 9.257], [7.752, 3.145, 10.734], [6.776, 1.392, 12.473], [5.295, 6.881, 6.563], [6.224, 8.766, 17.867], [7.817, 0.526, 23.78], [7.489, 9.276, 21.966], [4.845, 5.643, 19.673], [1.868, 7.641, 18.227], [6.096, 5.715, 17.995], [10.258, 0.531, 23.729], [4.96, 9.283, 21.77], [8.276, 4.726, 16.596], [9.974, 5.839, 19.733], [1.126, 4.026, 22.255], [2.566, 4.025, 23.782], [5.007, 7.531, 23.728], [8.963, 5.777, 23.355], [6.139, 3.987, 20.051], [7.817, 4.026, 23.784], [2.24, 2.276, 21.967], [7.343, 4.018, 18.219], [3.434, 0.348, 16.396], [4.797, 1.648, 15.777], [4.912, 2.101, 19.573], [6.121, 0.548, 20.179], [2.567, 0.526, 23.781], [9.456, 0.969, 16.38], [5.625, 7.483, 20.121], [4.957, 0.65, 17.887], [7.489, 2.278, 21.968], [3.711, 5.776, 23.356], [3.712, 9.275, 23.355], [6.376, 4.028, 22.257], [7.566, 7.362, 15.245], [6.212, 7.274, 16.724], [0.703, 2.222, 16.305], [2.239, 9.276, 21.967], [1.028, 0.643, 20.031], [3.368, 8.858, 18.62], [2.211, 7.733, 16.177], [0.888, 4.169, 20.2], [0.274, 8.906, 17.925], [3.419, 0.734, 19.952], [3.17, 6.056, 18.654], [9.416, 5.908, 14.907], [9.783, 2.176, 19.677], [1.126, 0.527, 22.256], [8.963, 2.277, 23.357], [10.258, 4.032, 23.726], [10.212, 2.284, 21.771], [10.159, 3.712, 15.488], [7.818, 7.526, 23.781], [1.127, 7.527, 22.253], [8.962, 9.276, 23.356], [2.567, 7.525, 23.779], [10.211, 9.286, 21.77], [10.21, 5.785, 21.77], [5.103, 9.383, 19.444], [8.785, 7.433, 19.554], [8.346, 2.234, 18.047], [1.983, 4.265, 18.446], [2.239, 5.775, 21.967], [9.834, 9.115, 19.672], [6.376, 7.527, 22.255], [8.977, 0.375, 19.717], [6.376, 0.526, 22.255], [0.634, 5.839, 18.085], [7.489, 5.776, 21.969], [10.258, 7.532, 23.726], [8.81, 4.163, 19.611], [3.712, 2.276, 23.357], [4.962, 2.282, 21.773], [5.007, 4.031, 23.728], [5.008, 0.528, 23.727], [4.96, 5.785, 21.772], [8.266, 1.368, 16.949], [9.324, 4.745, 15.692], [3.535, 7.895, 15.849], [0.454, 2.763, 18.206], [0.901, 7.56, 20.133], [10.351, 9.135, 15.417], [7.035, 1.039, 16.477], [5.736, 1.516, 16.904], [2.213, 0.717, 19.291], [2.295, 3.509, 16.608], [1.759, 0.789, 15.343], [4.059, 9.131, 15.622], [2.156, 0.856, 17.928], [5.798, 2.791, 17.702], [4.446, 6.841, 15.884], [4.163, 4.124, 14.915], [3.642, 3.716, 19.462], [8.204, 6.423, 14.479], [7.729, 5.941, 13.288]]}, "structure_after_r2SCAN": {"cell_angstrom": [10.5, 10.5, 29.0], "elements": "O Si O Si O O O Si Si Si Si O O O O O O O Si O O O O O O O O Si Si O O O Si Si Si Si O O O O O Si O Si Si O O Si O O O Si Si Si O O Si O O O O O O O O O O Si Si O O Si O O O Hf Hf O O O O Hf Hf O O Hf O O O Hf Hf O Hf O O O O O O Hf Hf Hf O Hf Hf O O O O O O O O O Hf Hf Hf O O O O Hf Hf O O O Hf O O Hf O Hf Hf O Hf O O O O Hf O O O O B B B O O Ba O B B O O O O O O Ba O B O", "tags": "0001110010001000011100110010001011000011000011100001111111001111101111101221112211222212211111211122221112111111111222212222221111212121221222221111111111111111111", "positions_angstrom": [[5.39, 8.342, 5.85], [2.246, 3.444, 5.934], [2.34, 6.485, 7.918], [2.342, 8.959, 11.554], [9.152, 5.286, 10.671], [6.181, 9.29, 12.633], [1.194, 2.421, 5.216], [0.856, 8.887, 6.432], [7.857, 4.589, 10.049], [4.861, 2.137, 6.548], [2.404, 6.354, 6.289], [0.125, 1.775, 7.541], [9.762, 9.292, 10.255], [1.341, 10.381, 5.995], [5.27, 7.155, 8.165], [6.27, 3.005, 6.56], [5.158, 4.375, 8.408], [3.212, 3.838, 10.019], [1.64, 1.324, 11.174], [5.452, 6.723, 12.603], [3.773, 2.955, 5.641], [7.704, 4.504, 8.444], [8.761, 9.865, 12.656], [3.53, 4.682, 12.656], [3.962, 6.274, 5.92], [1.108, 8.76, 8.03], [2.346, 8.061, 10.213], [6.443, 4.4, 7.413], [5.823, 9.786, 6.463], [7.312, 9.922, 5.875], [7.451, 10.4, 10.464], [1.628, 7.661, 5.694], [6.433, 5.488, 12.295], [6.486, 2.676, 11.578], [0.986, 2.712, 8.521], [5.941, 8.342, 9.021], [6.418, 5.698, 6.421], [5.719, 9.681, 8.092], [2.598, 0.024, 11.253], [0.837, 8.888, 12.291], [4.353, 1.982, 8.099], [0.433, 1.247, 6.038], [5.031, 0.62, 5.99], [8.786, 10.09, 6.427], [10.114, 9.853, 11.732], [5.224, 8.365, 10.45], [3.566, 8.475, 12.474], [1.553, 7.498, 8.931], [9.752, 8.802, 6.164], [9.444, 0.815, 5.575], [1.853, 4.984, 5.598], [2.618, 4.078, 11.554], [0.161, 5.186, 10.158], [5.112, 8.201, 12.06], [0.166, 0.864, 11.694], [2.165, 2.553, 12.053], [7.27, 10.348, 12.088], [5.307, 2.477, 10.49], [0.121, 3.906, 9.168], [8.699, 10.322, 8.043], [7.564, 8.184, 9.154], [6.648, 5.479, 10.688], [6.127, 3.891, 12.647], [0.322, 6.613, 9.433], [1.575, 1.717, 9.624], [2.088, 3.343, 7.533], [1.257, 4.963, 11.299], [8.394, 9.559, 9.423], [4.468, 3.159, 9.255], [7.787, 3.104, 10.716], [6.793, 1.353, 12.467], [5.295, 6.881, 6.563], [6.327, 8.092, 17.646], [7.865, -0.17, 23.514], [7.537, 8.58, 21.7], [4.92, 4.935, 19.418], [1.975, 6.924, 17.921], [6.225, 5.035, 17.81], [10.306, -0.165, 23.463], [5.008, 8.587, 21.504], [8.251, 3.992, 16.26], [10.055, 5.149, 19.461], [1.174, 3.33, 21.989], [2.614, 3.329, 23.515], [5.055, 6.835, 23.462], [9.011, 5.081, 23.089], [6.198, 3.261, 19.787], [7.865, 3.33, 23.518], [2.288, 1.58, 21.701], [7.409, 3.299, 17.945], [3.522, -0.448, 16.2], [4.824, 0.908, 15.532], [4.979, 1.407, 19.301], [6.18, -0.149, 19.918], [2.615, -0.17, 23.515], [9.524, 0.2, 16.182], [5.622, 6.802, 19.849], [5.046, -0.047, 17.646], [7.537, 1.582, 21.702], [3.759, 5.08, 23.09], [3.76, 8.579, 23.089], [6.424, 3.332, 21.99], [8.0, 6.776, 15.272], [6.455, 6.587, 16.561], [0.786, 1.456, 16.105], [2.287, 8.58, 21.701], [1.095, -0.068, 19.774], [3.454, 8.244, 18.151], [2.414, 6.855, 15.91], [0.951, 3.499, 19.938], [0.411, 8.204, 17.634], [3.489, -0.006, 19.694], [3.247, 5.352, 18.422], [9.491, 5.044, 14.556], [9.821, 1.47, 19.421], [1.174, -0.169, 21.99], [9.011, 1.581, 23.091], [10.306, 3.336, 23.459], [10.26, 1.588, 21.505], [10.15, 2.871, 15.265], [7.866, 6.83, 23.514], [1.175, 6.831, 21.987], [9.01, 8.58, 23.09], [2.615, 6.829, 23.513], [10.259, 8.59, 21.503], [10.258, 5.089, 21.504], [5.139, 8.717, 19.178], [8.886, 6.756, 19.236], [8.399, 1.518, 17.793], [2.035, 3.562, 18.192], [2.287, 5.079, 21.7], [9.952, 8.422, 19.382], [6.424, 6.831, 21.989], [9.052, -0.343, 19.424], [6.424, -0.17, 21.988], [0.708, 5.141, 17.808], [7.537, 5.08, 21.703], [10.306, 6.836, 23.46], [8.874, 3.485, 19.327], [3.76, 1.58, 23.091], [5.01, 1.586, 21.506], [5.055, 3.335, 23.462], [5.056, -0.168, 23.461], [5.008, 5.089, 21.505], [8.326, 0.636, 16.702], [9.334, 3.929, 15.388], [3.724, 7.129, 15.579], [0.511, 2.059, 17.981], [0.998, 6.866, 19.855], [10.474, 8.437, 15.148], [7.095, 0.348, 16.2], [5.79, 0.82, 16.627], [2.28, 0.025, 19.037], [2.315, 2.819, 16.346], [1.83, 0.002, 15.14], [4.124, 8.394, 15.292], [2.221, 0.217, 17.682], [5.849, 2.107, 17.408], [4.728, 6.15, 15.649], [4.178, 3.476, 14.739], [3.702, 2.999, 19.186], [8.402, 5.85, 14.341], [7.777, 5.774, 13.132]]}, "run_times": ["melt and quench of 2 cells with the learned potential PET-MAD, 64 runs (163 atoms): 2,264 to 5,945 s each on 4 vCPUs (AMD EPYC, Intel Xeon).", "r²SCAN relaxation, 128 runs (163 atoms): 100 to 1,123 s each on 16 vCPUs (AMD EPYC, Intel Xeon).", "HSE06 single point, 4 runs (163 atoms): 363 to 443 s each on 16 vCPUs (AMD EPYC)."]}